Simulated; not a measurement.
{"title": "Selective deposition: a molecule's loss from a full layer of AcOH [acetic acid] on Cu₂O(100) with 5.6 bridging OH per nm² (a model of copper's native oxide), by H₂O [water]", "notation": "A star marks what is bound to the surface. Where an atom or a bond is called the face's, it may be the layer's.", "scope": "Only a few sorts of loss were searched, and “the by-product” is whatever leaves the layer. No other isomer of what leaves was searched.", "series": [{"series": "Selective deposition: a molecule's loss from a layer of AcOH [acetic acid] on each surface, by H₂O [water]", "what_changes": "the surface"}, {"series": "Selective deposition: a molecule's loss from a layer of each inhibitor on Cu₂O(100) with 5.6 bridging OH per nm² (a model of copper's native oxide), by H₂O [water]", "what_changes": "the inhibitor"}, {"series": "Selective deposition: a molecule's loss from a layer of AcOH [acetic acid] on Cu₂O(100) with 5.6 bridging OH per nm² (a model of copper's native oxide), by each co-reactant", "what_changes": "the co-reactant"}], "method": {"slab": "The slab was cut from the bulk crystal, with 4 planes of Cu, and an H on each outer O of both sides, so that every Cu is Cu(I) with two bonds. The whole slab was relaxed, and its lower half then held. Three anneals of 1.5 ps from 550 K in r²SCAN+rVV10 found no lower form. It carries a layer of C₂H₃O₂ from AcOH, held by O–Cu bonds, in place of some of the face's OH (AcOH + OH* → C₂H₃O₂* + H₂O), with 8 in the cell, or 5.6 per nm². Learned potentials proposed that packing, and it's full by our own criterion. For each sort of loss up to three molecules were tried, from the half that the potential finds better held (or the nearest pairs, for a disulfide), and the easiest is given. A weaker one may go sooner, and the last ones later. For this record DFT relaxed all but the 56 held atoms of the slab's 160 (Cu₆₄C₁₆H₃₂O₄₈), in a periodic cell of 11.96 by 11.96 Å at 90° (1.43 nm²) that is 27.5 Å high.", "dft": "Plane-wave PAW DFT in our DFT code, with a cutoff of 540 eV (around which the plane waves fade out), the Γ point alone, Gaussian smearing of 0.01 eV and a dipole correction. Each gas is one molecule in a box, at the same cutoff. Structures were converged on r²SCAN+rVV10's own forces, to 0.03 eV/Å unless a doubt says otherwise, by our optimiser, in which a learned potential only chooses the next point. Each energy is then a single point with a search for lower electronic states, magnetic ones included. The values in HSE06-D3(BJ), optB88-vdW and rev-vdW-DF2 are such single points on r²SCAN+rVV10's structures, and not those methods' own minima or saddles. VASP 6.6.1 repeated r²SCAN+rVV10's single points, with its own PAW datasets and a cutoff of 600 eV. ωB97M-V was run only where r²SCAN+rVV10 gives the slab a gap of over 1.2 eV in all the states concerned.", "search_for_poses": "The bound state is the lowest unreacted one that the searches for reactions met, so only places near the reacting sites were tried.", "search_for_reactions": "The sorts of reaction were chosen by rule, from the molecule's groups and the face's sites. Each was searched with the potential PET-MAD (PET-MAD-S 1.6, learned from r²SCAN without spin), with D3(BJ) added, from many docked starts at a few sites of each kind, by climbing from half-made bonds and by driving them. DFT followed the likeliest paths of the likeliest sorts, going by their tops and by how firmly their products are held. A product is its own path's, and a lower one may lie at another site. A saddle has a negative curvature in DFT, and was followed down on both sides. No barrier was searched for between the gas, the bound state and a path's own start. A lower path, or another reaction altogether, may exist.", "warnings": "The optimiser's points go through the program's interface for dynamics, which can warn of a trajectory's energy whenever the search jumps to an unrelated structure. A real change of electronic state at a given structure shows against its single point, and is then listed as a doubt.", "states": "All of these are r²SCAN+rVV10's, unless a key names another method. An atom's number is its place in the cell, and a bonded neighbour is any atom within about 1.3 times the sum of the covalent radii, which at a saddle can be a mere contact. Energies count from the surface before the step, with any arriving gas far away. An imaginary wavenumber is from DFT's curvature along a direction that the optimiser's model gave, so its size is a lower limit. A slab's gap and edges are those of the whole thin slab at its k-points, surface states and underside included, so they aren't the material's own. Where a molecule has no bound empty level, its LUMO is a state of its box. The dipole is the whole cell's, and is positive where its positive end is on top. Lists of vibrations hold the other atoms still, and so can give a smaller imaginary one. Positions are those of the molecule and the atoms that hold it, with the vacuum along +z."}, "known_errors": ["This method's transition states missed our check against measurements: r²SCAN+rVV10 put 18 of 19, mostly of small molecules on silicon and metals, lower against the gas than experiments do, and was off by 0.38 eV on average (76% of their mean size, or 3.7 decades in a rate at 250 °C), and rev-vdW-DF2 by 0.30 eV (59%). A second check judged r²SCAN+rVV10's mean errors by pass marks that we fixed beforehand. Its measurements are mostly of small molecules, and its desorptions mostly of weakly bound ones, near 200 K. The 55 free-energy barriers to desorption from metals were 22% off, mostly too high, which passes, but is no better than guessing one value for all (rev-vdW-DF2 was 30% off, mostly too low, and misses). Without Au and Ag r²SCAN+rVV10's error is 32%, which would miss. The 31 on bare oxides and graphite were 18% off, which passes (rev-vdW-DF2 was 29% off, and misses). The 20 prefactors of desorption were 1.5 decades off, mostly too high, which only just passes, but is no better than guessing one value for all. The 16 free-energy barriers to a first reaction on metals were 26% off, mostly too low, which misses (rev-vdW-DF2 was 26% off, mostly too low, and misses). The 14 free-energy barriers to a layer's decomposition on metals were 51% off, mostly too high, which misses, and is no better than guessing one value for all (rev-vdW-DF2 was 50% off, and misses). The worst was four times too high, in a perfect layer that left its fragments no free site, and 3 more layers gave no value. The 10 chances that a precursor reacts at a collision were 4.2 decades off, too high in 8, which misses, and is no better than guessing one value for all (rev-vdW-DF2 was 4.0 decades off, too high in 8, and misses). About half of those references are our estimates from the dose that saturates a face, whereas the calculation is for its best site. The 12 chances that H₂ or CH₄ reacts at a collision with a metal were 1.6 decades off, too high in 12, which passes (rev-vdW-DF2 was 1.0 decades off, too high in 10, and passes). The 43 full layers' densities were 27% off, which misses. On metals the outcome was right for 42 of 43 molecules that react on heating, and 18 of 27 that leave whole, which misses. Another 5 of its slowest cases hadn't ended. No rate was checked for a precursor of Mo, Ru or Hf, on a native oxide, or for any precursor on a layer.", "Outside the rates, energies are electronic ones, extrapolated to no smearing, with no zero-point, thermal or entropy terms and no spin–orbit coupling. They hold for this slab and coverage, and the slab's size wasn't varied for this case.", "The layer is one small, perfect patch, and its neighbours' rearranging adds noise to every energy. A molecule beside a gap, a step or an earlier loss may go much sooner. One that has made further bonds to the face or to its neighbours, which this layer leaves out, may go much later.", "These are calculated steps on ideal slabs, and no forecast of whether or where a film grows, even where the methods agree. A rule that we built on such steps called 22 of 50 published cases of selective deposition rightly (44%), where always saying “no selectivity” gets 25."], "doubts": ["A real native oxide is disordered, can have Cu(II) at its top, and has the metal beneath it. This slab has none of those, and no Cu that lacks a bond."], "binding": {"reference": "The binding counts from another form of the surface, 0.06 eV below the prepared one in r²SCAN+rVV10, which was met in this search, so that the surface's own rearrangement isn't taken for binding. “The surface alone” below is that form, whose levels and dipole can differ from the prepared one's.", "value": {"quantity": "adsorption energy, which is negative where it binds. With its sign turned it's the barrier to desorption, if none lies in the way of adsorption", "eV": {"r²SCAN+rVV10": -0.49, "HSE06-D3(BJ)": -0.28, "optB88-vdW": -0.38, "rev-vdW-DF2": -0.32, "r²SCAN+rVV10 in VASP": -0.5}, "agreement": "The slab's 4 methods with dispersion agree on the sign, and span 0.21 eV, or 43% of r²SCAN+rVV10's value."}, "held_by": "2 hydrogen bonds between its H and the face's O", "shortest_distances_Å": {"its H to the face's O": 1.69}, "states": {"the surface alone": {"bonded_neighbours_Å": {"Cu81": "O74 1.84, O121 1.88, Cu90 2.78, Cu65 2.81, Cu57 2.83", "O122": "C120 1.22"}, "bader_charges_e": {"Cu81": 0.61, "O122": -1.25}, "gap_eV": {"r²SCAN+rVV10": 0.93, "HSE06-D3(BJ)": 2.06}, "band_edges_from_the_vacuum_eV": {"r²SCAN+rVV10": {"highest_filled": -4.34, "lowest_empty": -3.41}, "HSE06-D3(BJ)": {"highest_filled": -5.16, "lowest_empty": -3.1}}, "dipole_e_Å": -0.17}, "the free molecule": {"bonded_neighbours_Å": {"O161": "H162 0.96, H163 0.96", "H163": "O161 0.96"}, "bader_charges_e": {"O161": -1.13, "H163": 0.57}, "homo_lumo_gap_eV": {"r²SCAN+rVV10": 7.22, "HSE06-D3(BJ)": 7.97}}, "the bound molecule": {"bonded_neighbours_Å": {"Cu81": "O74 1.87, O121 1.91", "O122": "C120 1.22", "O161": "H162 0.98, H163 0.98", "H163": "O161 0.98"}, "bader_charges_e": {"Cu81": 0.69, "O122": -1.26, "O161": -1.27, "H163": 0.63, "sum over the atoms from the gas": -0.01}, "gap_eV": {"r²SCAN+rVV10": 0.74, "HSE06-D3(BJ)": 1.78}, "dipole_e_Å": -0.18}}, "vibrations": {"method": "r²SCAN+rVV10, harmonic, with imaginary wavenumbers written as negative", "moving_atoms": "H2O3", "zero_point_energy_less_the_reactants_eV": 0.11, "wavenumbers_per_cm": [3503, 3354, 1598, 1094, 971, 824, 693, 636, 508, 461, 296, 268, 234, 197, 143]}, "positions_Å": "O74 2.94 8.83 12.93; Cu81 3.07 7.33 14.04; C120 3.13 5.63 16.45; O121 3.15 5.76 15.13; O122 3.26 6.59 17.19; O161 1.99 8.34 15.72; H162 2.08 9.31 15.79; H163 2.52 7.90 16.42"}, "reactions": [{"sort": "the group's replacement by the co-reactant", "equation": "C₂H₃O₂* + H₂O → AcOH + OH*", "reacting_bonds": {"where_the_path's_search_began": "at a Cu atom bonded to four Cu and two O, for the third molecule that was tried", "bonds_to_form": ["H162–O114", "O161–Cu91"], "bonds_to_break": ["O161–H162"], "bonds_free_to_break_or_stay": ["O114–Cu91", "O115–Cu83"]}, "outcome": "Two saddles were found on the path.", "reference": "Its energies count from another form of the surface, 0.06 eV below the prepared one in r²SCAN+rVV10.", "values": [{"quantity": "barrier, from the bound molecule to the highest saddle", "eV": {"r²SCAN+rVV10": 0.81, "HSE06-D3(BJ)": 0.72, "optB88-vdW": 0.85, "rev-vdW-DF2": 0.83, "r²SCAN+rVV10 in VASP": 0.8}, "agreement": "The slab's 4 methods with dispersion span 0.13 eV, or 16% of r²SCAN+rVV10's value."}, {"quantity": "energy of the highest saddle, from the reactants apart", "eV": {"r²SCAN+rVV10": 0.33, "HSE06-D3(BJ)": 0.44, "optB88-vdW": 0.47, "rev-vdW-DF2": 0.5, "r²SCAN+rVV10 in VASP": 0.31}, "agreement": "The slab's 4 methods with dispersion agree on the sign, and span 0.17 eV, or 52% of r²SCAN+rVV10's value."}, {"quantity": "reaction energy with all the products on the surface, from the reactants apart", "eV": {"r²SCAN+rVV10": -0.56, "HSE06-D3(BJ)": -0.57, "optB88-vdW": -0.54, "rev-vdW-DF2": -0.51, "r²SCAN+rVV10 in VASP": -0.58}, "agreement": "The slab's 4 methods with dispersion agree on the sign, and span 0.06 eV, or 11% of r²SCAN+rVV10's value."}, {"quantity": "reaction energy with the by-product in the gas, from the reactants apart", "eV": {"r²SCAN+rVV10": 0.32, "HSE06-D3(BJ)": 0.16, "optB88-vdW": 0.3, "rev-vdW-DF2": 0.19, "r²SCAN+rVV10 in VASP": 0.31}, "agreement": "The slab's 4 methods with dispersion agree on the sign, and span 0.16 eV, or 50% of r²SCAN+rVV10's value."}, {"quantity": "desorption energy of the by-product, which includes the surface's relaxation afterwards, with no barrier searched for", "eV": {"r²SCAN+rVV10": 0.88, "HSE06-D3(BJ)": 0.73, "optB88-vdW": 0.85, "rev-vdW-DF2": 0.7, "r²SCAN+rVV10 in VASP": 0.89}, "agreement": "The slab's 4 methods with dispersion agree on the sign, and span 0.18 eV, or 20% of r²SCAN+rVV10's value."}], "notes": ["The search met a form of the surface 0.06 eV below the one that it began from, and energies count from the lower. A state that doesn't share that form may be too high by about as much.", "Where two minima follow each other on the path, the saddle between them wasn't located. They can differ in conformation or in bonding."], "states": [{"state": "the path's start", "is": "a minimum", "energy_eV": -0.32, "lengths_Å": {"H162–O114": 2.76, "O161–Cu91": 4.14, "O161–H162": 0.97, "O114–Cu91": 1.96, "O115–Cu83": 1.91}, "other_bonds_since_the_reactants": "Cu59–Cu91 and Cu96–O161 formed, and Cu82–Cu83 parted"}, {"state": "saddle 1", "is": "a saddle", "energy_eV": 0.33, "lengths_Å": {"H162–O114": 1.65, "O161–Cu91": 2.03, "O161–H162": 0.99, "O114–Cu91": 2.43, "O115–Cu83": 1.85}, "angles_deg": {"O161–H162–O114": 144, "Cu91–O114–H162": 61, "H162–O161–Cu91": 85, "O114–Cu91–O161": 68}, "imaginary_wavenumber_per_cm": 89, "bonded_neighbours_Å": {"Cu83": "O76 1.84, O115 1.85, Cu92 2.65, Cu68 2.80", "Cu91": "O74 1.88, O161 2.03, Cu67 2.66, Cu86 2.70, Cu62 2.79", "O114": "C113 1.25", "O115": "C113 1.29, Cu83 1.85", "O161": "H162 0.99, H163 1.01, Cu91 2.03", "H162": "O161 0.99"}, "bader_charges_e": {"Cu83": 0.63, "Cu91": 0.64, "O114": -1.26, "O115": -1.24, "O161": -1.25, "H162": 0.63}, "gap_eV": {"r²SCAN+rVV10": 0.94, "HSE06-D3(BJ)": 2.08}, "dipole_e_Å": -0.1, "other_bonds_since_the_reactants": "Cu58–Cu82, Cu71–Cu82, Cu82–Cu90 and Cu82–Cu95 formed, and Cu59–Cu83, Cu67–Cu83, Cu81–Cu90, Cu82–Cu83, Cu82–Cu91, Cu82–Cu92 and Cu83–Cu91 parted"}, {"state": "intermediate 1", "is": "a minimum", "energy_eV": -0.18, "lengths_Å": {"H162–O114": 1.42, "O161–Cu91": 1.86, "O161–H162": 1.05, "O114–Cu91": 3.83, "O115–Cu83": 1.82}, "other_bonds_since_the_reactants": "Cu58–Cu82, Cu66–Cu82, Cu71–Cu82, Cu82–Cu90, Cu82–Cu95 and Cu83–Cu89 formed, and Cu59–Cu83, Cu67–Cu83, Cu82–Cu83, Cu82–Cu91, Cu82–Cu92 and Cu83–Cu91 parted"}, {"state": "intermediate 2", "is": "a minimum", "energy_eV": -0.22, "lengths_Å": {"H162–O114": 1.47, "O161–Cu91": 1.84, "O161–H162": 1.04, "O114–Cu91": 3.96, "O115–Cu83": 1.84}, "other_bonds_since_the_reactants": "Cu58–Cu82, Cu66–Cu82, Cu71–Cu82, Cu82–Cu90, Cu82–Cu95, Cu83–Cu89 and Cu83–Cu96 formed, and Cu59–Cu83, Cu67–Cu83, Cu82–Cu83, Cu82–Cu91, Cu82–Cu92, Cu83–Cu91 and Cu83–Cu92 parted"}, {"state": "saddle 2", "is": "a saddle", "energy_eV": -0.16, "lengths_Å": {"H162–O114": 1.17, "O161–Cu91": 1.84, "O161–H162": 1.25, "O114–Cu91": 3.9, "O115–Cu83": 1.91}, "angles_deg": {"O161–H162–O114": 167, "Cu91–O114–H162": 13, "H162–O161–Cu91": 127, "O114–Cu91–O161": 27}, "imaginary_wavenumber_per_cm": 182, "bonded_neighbours_Å": {"Cu83": "O76 1.87, O115 1.91, Cu89 2.55, Cu96 2.75", "Cu91": "O74 1.83, O161 1.84, Cu67 2.80", "O114": "H162 1.17, C113 1.28", "O115": "C113 1.26, Cu83 1.91", "O161": "H163 0.98, H162 1.25, Cu91 1.84", "H162": "O114 1.17, O161 1.25"}, "bader_charges_e": {"Cu83": 0.69, "Cu91": 0.64, "O114": -1.23, "O115": -1.25, "O161": -1.23, "H162": 0.64}, "gap_eV": {"r²SCAN+rVV10": 0.94, "HSE06-D3(BJ)": 2.07}, "dipole_e_Å": -0.09, "other_bonds_since_the_reactants": "Cu58–Cu82, Cu66–Cu82, Cu82–Cu90, Cu83–Cu89 and Cu83–Cu96 formed, and Cu59–Cu83, Cu67–Cu83, Cu82–Cu83, Cu82–Cu91, Cu82–Cu92, Cu83–Cu91 and Cu83–Cu92 parted"}, {"state": "the path's end", "is": "a minimum", "energy_eV": -0.56, "lengths_Å": {"H162–O114": 1.01, "O161–Cu91": 1.84, "O161–H162": 1.59, "O114–Cu91": 4.16, "O115–Cu83": 2.48}, "bonded_neighbours_Å": {"Cu83": "O76 1.86, O161 1.89, Cu96 2.71, Cu91 2.75", "Cu91": "O74 1.83, O161 1.84, Cu83 2.75, Cu67 2.77", "O114": "H162 1.01, C113 1.32", "O115": "C113 1.23", "O161": "H163 0.98, Cu91 1.84, Cu83 1.89", "H162": "O114 1.01"}, "bader_charges_e": {"Cu83": 0.66, "Cu91": 0.63, "O114": -1.22, "O115": -1.26, "O161": -1.21, "H162": 0.65}, "gap_eV": {"r²SCAN+rVV10": 0.95, "HSE06-D3(BJ)": 2.07}, "dipole_e_Å": -0.1, "other_bonds_since_the_reactants": "Cu58–Cu82, Cu66–Cu82, Cu71–Cu82, Cu82–Cu90, Cu82–Cu95, Cu83–Cu96 and Cu83–O161 formed, and Cu59–Cu83, Cu82–Cu83, Cu82–Cu91, Cu82–Cu92 and Cu83–Cu92 parted"}, {"state": "the surface after the step", "is": "a minimum", "lengths_Å": {"O161–Cu91": 1.84}, "bonded_neighbours_Å": {"Cu83": "O161 1.84, O76 1.84, Cu91 2.72", "Cu91": "O74 1.83, O161 1.84, Cu83 2.72, Cu67 2.83", "O161": "H163 0.97, Cu83 1.84, Cu91 1.84"}, "bader_charges_e": {"Cu83": 0.6, "Cu91": 0.61, "O161": -1.17}, "gap_eV": {"r²SCAN+rVV10": 1.0, "HSE06-D3(BJ)": 2.15}, "band_edges_from_the_vacuum_eV": {"r²SCAN+rVV10": {"highest_filled": -4.45, "lowest_empty": -3.45}, "HSE06-D3(BJ)": {"highest_filled": -5.27, "lowest_empty": -3.11}}, "dipole_e_Å": -0.25, "other_bonds_since_the_reactants": "Cu58–Cu82, Cu66–Cu82, Cu82–Cu90 and Cu83–O161 formed, and Cu59–Cu83, Cu82–Cu83, Cu82–Cu91, Cu82–Cu92 and Cu83–Cu92 parted"}, {"state": "the leaving gas", "is": "a molecule of C₂H₄O₂", "lengths_Å": {"H162–O114": 0.97}, "bonded_neighbours_Å": {"O114": "H162 0.97, C113 1.36", "O115": "C113 1.20", "H162": "O114 0.97"}, "bader_charges_e": {"O114": -1.15, "O115": -1.23, "H162": 0.59}, "homo_lumo_gap_eV": {"r²SCAN+rVV10": 6.05, "HSE06-D3(BJ)": 7.22}}], "vibrations_at_its_top": {"method": "r²SCAN+rVV10, harmonic, with imaginary wavenumbers written as negative", "moving_atoms": "C2H5CuO4", "zero_point_energy_less_the_reactants_eV": 0.09, "wavenumbers_per_cm": [3287, 3164, 3122, 3045, 2952, 1644, 1591, 1472, 1450, 1402, 1348, 1081, 1051, 1035, 1022, 945, 736, 667, 601, 549, 531, 461, 352, 333, 289, 262, 212, 186, 170, 144, 125, 113, 94, 81, 74, -88]}, "positions_Å": {"saddle 1": "Cu62 1.58 -2.83 11.93; Cu67 1.44 0.02 11.77; Cu68 4.47 2.91 11.93; O74 3.04 -2.62 13.06; O76 3.00 2.76 13.03; Cu83 3.71 1.68 14.33; Cu86 -0.27 -1.51 13.63; Cu91 2.38 -1.12 13.99; Cu92 6.32 1.46 13.95; C112 4.67 -0.03 18.00; C113 4.14 0.03 16.59; O114 3.42 -0.90 16.16; O115 4.42 1.09 15.93; H116 5.76 0.00 17.98; H117 4.33 -0.93 18.49; H118 4.33 0.86 18.54; O161 1.30 0.08 15.22; H162 2.08 0.01 15.83; H163 0.63 -0.48 15.72", "the surface after the step": "Cu67 1.49 0.05 11.82; O74 3.01 -2.81 12.87; O76 2.98 2.88 13.04; Cu83 2.70 1.37 14.05; Cu91 2.77 -1.34 13.94; O161 2.59 -0.04 15.22; H163 1.74 -0.20 15.67"}}], "rates": {"about": "Rates are by transition-state theory, from each named method's energies on r²SCAN+rVV10's structures, with a value for each temperature. The spread is the range of the methods' logarithms. rev-vdW-DF2 and optB88-vdW are close kin, so their agreement shows little. Gases are ideal, with their translation, rigid rotation, symmetry number and spin. Calculated vibrations are r²SCAN+rVV10's harmonic ones, of the whole molecule and of the surface's light atoms that it engages. A small imaginary one counts as real, and any under 50 cm⁻¹ is raised to that. Every site is taken to cover 0.2 nm², to match the calculated one, to ignore its neighbours and to trap each molecule that strikes it while it's empty. Desorption follows from that by detailed balance. “At once” marks a constant over kT/h, about 10¹³ s⁻¹, where this theory fails and no spread is given. A reaction's rate is how fast an unreacted site is converted for good, if that were its only reaction. A layer's group that leaves as a molecule counts as lost only once it's in the gas. The rate includes the wait for a molecule, so it can't exceed the collisions, and methods that all reach that limit may still differ on the barrier. Tunnelling, other conformers and a weakly bound molecule's free gliding are left out, so the spread isn't the whole error. These are single steps on an ideal face, and not rates of growth.", "celsius": [150, 250, 350, 450], "gas_pressure_Pa": 10, "log10_collisions_with_a_site_per_second": [4.8, 4.7, 4.7, 4.7], "the_whole_molecule": {"vibrations": "calculated", "entropy_of_adsorption_J_per_mol_K_at_250_C_and_1_bar": -155, "desorption": {"log10_prefactor_per_second_at_250_C": 16.6, "arrhenius_activation_energy_eV_at_250_C": {"r²SCAN+rVV10": 0.39}, "log10_rate_constant_per_second": {"r²SCAN+rVV10": [12.0, 12.9, "at once", "at once"], "rev-vdW-DF2": ["at once", "at once", "at once", "at once"], "optB88-vdW": ["at once", "at once", "at once", "at once"], "HSE06-D3(BJ)": ["at once", "at once", "at once", "at once"]}}, "log10_share_of_sites_taken_if_it_did_not_react": {"r²SCAN+rVV10": [-7.2, -8.2, -8.8, -9.2], "rev-vdW-DF2": [-9.2, -9.7, -10.1, -10.4], "optB88-vdW": [-8.5, -9.2, -9.6, -10.0], "HSE06-D3(BJ)": [-9.7, -10.2, -10.5, -10.7], "spread": [2.5, 2.0, 1.7, 1.5]}}, "reactions": [{"equation": "C₂H₃O₂* + H₂O → AcOH + OH*", "vibrations": "calculated", "over_its_transition_state_from_the_bound_molecule": {"log10_prefactor_per_second_at_250_C": 12.4, "arrhenius_activation_energy_eV_at_250_C": {"r²SCAN+rVV10": 0.79, "rev-vdW-DF2": 0.8, "optB88-vdW": 0.82, "HSE06-D3(BJ)": 0.69}, "log10_rate_constant_per_second": {"r²SCAN+rVV10": [3.0, 4.8, 6.0, 6.9], "rev-vdW-DF2": [2.8, 4.6, 5.9, 6.8], "optB88-vdW": [2.6, 4.5, 5.7, 6.6], "HSE06-D3(BJ)": [4.1, 5.7, 6.8, 7.5], "spread": [1.5, 1.2, 1.1, 0.9]}}, "log10_reverse_rate_constant_per_second": {"r²SCAN+rVV10": [2.0, 4.0, 5.4, 6.3], "rev-vdW-DF2": [0.6, 2.9, 4.4, 5.5], "optB88-vdW": [0.6, 2.9, 4.4, 5.5], "HSE06-D3(BJ)": [0.6, 2.8, 4.4, 5.5], "spread": [1.4, 1.2, 1.0, 0.8]}, "desorption_of_its_by_product": {"log10_prefactor_per_second_at_250_C": 17.8, "arrhenius_activation_energy_eV_at_250_C": {"r²SCAN+rVV10": 0.79, "rev-vdW-DF2": 0.61, "optB88-vdW": 0.76, "HSE06-D3(BJ)": 0.65}, "log10_rate_constant_per_second": {"r²SCAN+rVV10": [8.3, 10.1, 11.4, 12.2], "rev-vdW-DF2": [10.5, 11.9, 12.8, "at once"], "optB88-vdW": [8.7, 10.5, 11.6, 12.4], "HSE06-D3(BJ)": [10.0, 11.5, 12.5, "at once"], "spread": [2.2, 1.8, 1.4, null]}}, "log10_chance_that_a_colliding_molecule_reacts_before_it_leaves": {"r²SCAN+rVV10": [-9.0, -8.1, -7.5, -7.0], "rev-vdW-DF2": [-11.1, -9.8, -8.9, -8.3], "optB88-vdW": [-10.7, -9.5, -8.6, -8.0], "HSE06-D3(BJ)": [-10.4, -9.3, -8.4, -7.8], "spread": [2.1, 1.7, 1.4, 1.3]}, "log10_rate_per_site_per_second": {"r²SCAN+rVV10": [-4.2, -3.4, -2.8, -2.3], "rev-vdW-DF2": [-6.3, -5.1, -4.2, -3.6], "optB88-vdW": [-5.9, -4.7, -3.9, -3.3], "HSE06-D3(BJ)": [-5.6, -4.5, -3.7, -3.2], "spread": [2.1, 1.7, 1.4, 1.3]}}]}, "run_times": ["r²SCAN+rVV10 relaxation in our DFT code, with the learned potential PET-MAD choosing the steps, 7 runs (155 to 163 atoms): 84 to 266 s each on 16 vCPUs (AMD EPYC).", "r²SCAN+rVV10 single point in our DFT code, with a search for lower electronic states, 13 runs (155 to 163 atoms): 158 to 441 s each on 16 vCPUs (AMD EPYC).", "r²SCAN+rVV10 relaxation of a molecule in our DFT code, with the learned potential PET-MAD choosing the steps, 2 runs (3 to 8 atoms): 14 to 34 s each on 8 vCPUs (AMD EPYC).", "r²SCAN+rVV10 single point of a molecule in our DFT code, with a search for lower electronic states, 2 runs (3 to 8 atoms): 15 to 37 s each on 8 vCPUs (AMD EPYC, Intel Xeon).", "search for the step's paths with the learned potential PET-MAD and D3(BJ) (163 atoms): 6,236 s on 32 vCPUs (AMD EPYC).", "r²SCAN+rVV10 search for saddles and their ends in our DFT code, with the learned potential PET-MAD choosing the steps (163 atoms): 2,268 s on 16 vCPUs (AMD EPYC).", "anneals by molecular dynamics, and relaxations with a learned potential, and not DFT (155 atoms): 68 s on one shared H100.", "rev-vdW-DF2 single point of a molecule in our DFT code, with a search for lower electronic states, 2 runs (3 to 8 atoms): 9 to 24 s each on 8 vCPUs (AMD EPYC).", "optB88-vdW single point of a molecule in our DFT code, with a search for lower electronic states, 2 runs (3 to 8 atoms): 16 to 21 s each on 8 vCPUs (AMD EPYC).", "HSE06-D3(BJ) single point of a molecule in our DFT code, with a search for lower electronic states, 2 runs (3 to 8 atoms): 10 to 27 s each on 8 vCPUs (AMD EPYC).", "rev-vdW-DF2 single point in our DFT code, with a search for lower electronic states (160 atoms): 103 s on 16 vCPUs (AMD EPYC).", "optB88-vdW single point in our DFT code, with a search for lower electronic states (160 atoms): 97 s on 16 vCPUs (AMD EPYC).", "HSE06-D3(BJ) single point in our DFT code, with a search for lower electronic states (160 atoms): 31 s on one H200.", "rev-vdW-DF2 single points on 5 structures in our DFT code, with a search for lower electronic states (163 atoms): 565 s on 16 vCPUs (AMD EPYC).", "optB88-vdW single points on 5 structures in our DFT code, with a search for lower electronic states (163 atoms): 554 s on 16 vCPUs (AMD EPYC).", "HSE06-D3(BJ) single points on 5 structures in our DFT code, with a search for lower electronic states (163 atoms): 112 s on one H200.", "r²SCAN+rVV10 force constants by finite differences in our DFT code, 7 runs (155 to 163 atoms): 322 to 2,462 s each on 16 vCPUs (AMD EPYC, Intel Xeon).", "r²SCAN+rVV10 force constants by finite differences in our DFT code, 2 runs (3 to 8 atoms): 57 to 230 s each on 8 vCPUs (AMD EPYC)."]}